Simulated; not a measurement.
{"formula": "La3YO6", "space_group": "R-3", "property": "phonon spectrum", "method": {"name": "harmonic phonons by finite displacements in r²SCAN", "program": "The DFT code for the forces and phonopy 4.13 for the interpolation, with our own scripts for the force constants and sums", "known_error": "In our tests of r²SCAN on insulators without moments, the highest optical frequency at Γ, without any longitudinal shift, was typically 1.3% from the measured one (91 crystals) and the entropy at 298 K 1.2% (62), with nine in ten within about 6 and 4%, but one soft polar mode was 30% too low."}, "notes": ["The force constants are from frozen waves at 4 distinct wavevectors, on a superlattice that is at least 14 Å across.", "The LO–TO splitting is from Born charges and ε∞ found by perturbation theory with r²SCAN.", "The optical frequencies at Γ are without the shift of the longitudinal modes.", "The sums over the modes are given whether or not the crystal survives to each temperature, and leave out anharmonicity and thermal expansion.", "An instability between the calculated wavevectors could be missed, as could a weak one to a uniform strain.", "The Debye temperature is that of a Debye spectrum with the same mean frequency, and can lie far from the usual one, which rests on the sound waves.", "The dispersion's lines are in the reciprocal axes of the conventional cell, and run from Γ up to the wave that doubles the primitive cell. A point with * is interpolated, which is least sure for the lowest branches, and can make a real mode imaginary. At ζ = 0 the longitudinal modes have their shift for that direction.", "Wavevectors q are in the reciprocal axes of the conventional cell.", "The remaining notes are on the crystal's structure and ground state.", "The gap in r²SCAN is typically 20 to 30% too narrow, by our tests."], "caution": "The crystal's structure or ground state is in some doubt; see the notes after the results.", "values": {"has_imaginary_modes": false, "highest_frequency_cm-1": 586, "optical_frequencies_at_gamma_cm-1": [75, 75, 87, 106, 119, 119, 121, 121, 128, 136, 148, 148, 163, 187, 195, 195, 204, 204, 204, 204, 218, 235, 235, 243, 244, 244, 266, 268, 268, 270, 284, 284, 284, 294, 301, 301, 310, 310, 316, 320, 320, 325, 338, 358, 358, 377, 392, 392, 405, 405, 484, 509, 509, 509, 509, 533, 557], "highest_longitudinal_frequency_at_gamma_cm-1": 566, "frequencies_at_zone_boundary_cm-1": {"q = (1/2, 0, 1/2)": [54, 59, 64, 73, 97, 103, 105, 110, 116, 123, 125, 128, 131, 133, 145, 149, 165, 175, 196, 200, 205, 211, 217, 219, 222, 230, 238, 252, 257, 266, 267, 267, 272, 282, 284, 286, 295, 296, 299, 309, 316, 320, 331, 334, 348, 356, 370, 376, 388, 395, 398, 406, 479, 483, 505, 507, 526, 528, 557, 572], "q = (0, 1/2, 1)": [71, 81, 83, 86, 88, 90, 99, 101, 110, 110, 127, 134, 144, 147, 151, 159, 168, 175, 181, 182, 191, 205, 208, 212, 223, 231, 244, 247, 250, 253, 264, 265, 266, 272, 276, 289, 294, 303, 304, 310, 313, 314, 341, 350, 357, 365, 372, 376, 382, 389, 396, 414, 467, 497, 499, 501, 521, 534, 559, 581], "q = (0, 0, 3/2)": [73, 73, 79, 79, 90, 104, 108, 108, 118, 126, 126, 126, 136, 136, 158, 159, 159, 176, 191, 198, 198, 200, 210, 210, 224, 224, 234, 234, 235, 254, 257, 257, 258, 258, 268, 288, 288, 295, 307, 307, 318, 328, 342, 356, 356, 368, 368, 387, 387, 401, 401, 405, 453, 487, 515, 515, 519, 519, 566, 586]}, "dispersion_cm-1": {"(ζ, 0, 0)": {"ζ = 0": [0, 0, 0, 75, 75, 87, 106, 119, 119, 121, 121, 128, 136, 148, 148, 163, 187, 195, 196, 204, 204, 204, 210, 218, 235, 235, 243, 244, 247, 266, 268, 270, 284, 284, 284, 294, 300, 301, 310, 310, 312, 316, 320, 325, 338, 358, 358, 377, 384, 392, 405, 405, 484, 500, 509, 509, 509, 533, 557, 562], "ζ = 3/4*": [69, 71, 75, 82, 91, 101, 104, 108, 113, 117, 126, 127, 137, 143, 145, 154, 167, 170, 184, 195, 204, 205, 214, 220, 224, 229, 236, 238, 246, 254, 261, 265, 268, 276, 281, 283, 293, 299, 303, 308, 313, 325, 335, 346, 349, 371, 373, 378, 386, 390, 403, 407, 464, 496, 501, 512, 516, 528, 560, 580], "ζ = 3/2": [71, 81, 83, 86, 88, 90, 99, 101, 110, 110, 127, 134, 144, 147, 151, 159, 168, 175, 181, 182, 191, 205, 208, 212, 223, 231, 244, 247, 250, 253, 264, 265, 266, 272, 276, 289, 294, 303, 304, 310, 313, 314, 341, 350, 357, 365, 372, 376, 382, 389, 396, 414, 467, 497, 499, 501, 521, 534, 559, 581]}, "(ζ, ζ, 0)": {"ζ = 0": [0, 0, 0, 75, 75, 87, 106, 119, 119, 121, 121, 128, 136, 148, 148, 163, 187, 195, 196, 204, 204, 204, 210, 218, 235, 235, 243, 244, 247, 266, 268, 270, 284, 284, 284, 294, 300, 301, 310, 310, 312, 316, 320, 325, 338, 358, 358, 377, 384, 392, 405, 405, 484, 500, 509, 509, 509, 533, 557, 562], "ζ = 1/3*": [57, 65, 79, 87, 89, 92, 101, 109, 112, 121, 124, 125, 133, 141, 148, 160, 169, 176, 184, 195, 201, 205, 211, 221, 223, 229, 235, 248, 253, 255, 264, 266, 272, 277, 284, 290, 292, 298, 304, 307, 312, 319, 337, 342, 357, 364, 370, 376, 378, 389, 403, 412, 474, 494, 495, 504, 520, 536, 558, 577], "ζ = 1/2": [71, 81, 83, 86, 88, 90, 99, 101, 110, 110, 127, 134, 144, 147, 151, 159, 168, 175, 181, 182, 191, 205, 208, 212, 223, 231, 244, 247, 250, 253, 264, 265, 266, 272, 276, 289, 294, 303, 304, 310, 313, 314, 341, 350, 357, 365, 372, 376, 382, 389, 396, 414, 467, 497, 499, 501, 521, 534, 559, 581]}, "(0, 0, ζ)": {"ζ = 0": [0, 0, 0, 75, 75, 87, 106, 119, 119, 121, 121, 128, 136, 148, 148, 165, 187, 195, 195, 204, 204, 204, 204, 223, 235, 235, 243, 244, 244, 268, 268, 268, 278, 284, 284, 294, 301, 301, 310, 310, 316, 320, 320, 323, 325, 358, 358, 376, 392, 392, 405, 405, 465, 509, 509, 509, 509, 533, 557, 566], "ζ = 3/4*": [51, 51, 89, 95, 95, 101, 104, 104, 110, 118, 119, 119, 136, 136, 136, 170, 175, 175, 186, 195, 195, 217, 217, 217, 232, 232, 234, 245, 245, 254, 261, 261, 275, 275, 287, 290, 290, 304, 306, 306, 310, 326, 330, 337, 337, 376, 376, 386, 386, 386, 401, 401, 463, 509, 509, 510, 516, 516, 557, 577], "ζ = 3/2": [73, 73, 79, 79, 90, 104, 108, 108, 118, 126, 126, 126, 136, 136, 158, 159, 159, 176, 191, 198, 198, 200, 210, 210, 224, 224, 234, 234, 235, 254, 257, 257, 258, 258, 268, 288, 288, 295, 307, 307, 318, 328, 342, 356, 356, 368, 368, 387, 387, 401, 401, 405, 453, 487, 515, 515, 519, 519, 566, 586]}}, "density_of_states": {"bin_width_cm-1": 40, "percent_of_modes": [0, 5, 11, 10, 8, 12, 11, 12, 6, 9, 2, 1, 6, 4, 2]}, "mean_frequency_cm-1": 269, "mean_frequency_by_element_cm-1": {"La": 142, "Y": 192, "O": 344}, "debye_temperature_of_the_mean_frequency_K": 515, "widest_gap_cm-1": 39, "branch_groups": [{"branches": 52, "range_cm-1": [0, 414], "kinetic_energy_percent": {"O": 54, "La": 34, "Y": 11}}, {"branches": 6, "range_cm-1": [453, 538], "kinetic_energy_percent": {"O": 96}}, {"branches": 2, "range_cm-1": [554, 586], "kinetic_energy_percent": {"O": 96}}], "zero_point_energy_meV_per_atom": 49.9, "vibrational_free_energy_meV_per_atom": {"50 K": 50, "100 K": 48, "200 K": 36, "298 K": 15, "600 K": -88, "1000 K": -283}, "vibrational_entropy_J_per_K_mol_atoms": {"50 K": 1.7, "100 K": 6.4, "200 K": 16.3, "298 K": 24.3, "600 K": 40.2, "1000 K": 52.6}, "isochoric_heat_capacity_J_per_K_mol_atoms": {"50 K": 3.8, "100 K": 10.3, "200 K": 18.1, "298 K": 21.3, "600 K": 23.9, "1000 K": 24.6}, "isochoric_specific_heat_at_298_K_J_per_g_K": 0.354, "mean_on_site_force_constant_N_per_m": {"La": 206, "Y": 230, "O": 124}, "rms_displacement_along_one_axis_at_298_K_Å": {"La": 0.071, "Y": 0.07, "O": 0.088}, "rms_displacement_along_one_axis_at_0_K_Å": {"La": 0.032, "Y": 0.035, "O": 0.06}, "rms_displacement_by_axis_at_298_K_Å": {"La": {"c": 0.075, "perpendicular to c": 0.069}, "Y": {"c": 0.073, "perpendicular to c": 0.069}, "O": {"c": 0.093, "perpendicular to c": 0.086}}}, "structure": {"cell": {"a": 10.145, "c": 11.787}, "sites": [["La", "18f", 0.0384, 0.2661, 0.2089], ["Y", "3a", 0, 0, 0], ["Y", "3b", 0, 0, 0.5], ["O", "18f", 0.0274, 0.1845, 0.8776], ["O", "18f", 0.0303, 0.2121, 0.4056]], "relaxed_in": "r²SCAN", "starting_structure": "a calculated one from the Alexandria database"}, "ground_state": {"method": "r²SCAN", "program": "dft", "energy_above_hull_meV_per_atom": 4, "magnetic_order": "none"}, "notes_on_the_results": {"notes": ["The zone's boundary is listed only where a wave doubles the cell. The softest mode there has 75% of its kinetic energy on La, 14% on Y and 12% on O.", "The remaining notes are on the crystal's structure and ground state.", "Learned potentials relaxed some other structures of this formula and put them higher, and DFT didn't calculate them, so one may still be lower."]}, "run_times": {"this_property": ["r²SCAN single point, 23 runs (20 atoms, 32 k-points): 13 to 32 s each on 4 vCPUs (AMD EPYC), summing to 11 min.", "r²SCAN single point, 73 runs (40 atoms, 16 k-points): 11 to 40 s each on 16 vCPUs, summing to 24 min.", "r²SCAN DFPT permittivity and Born charges with their ground state (20 atoms, 32 k-points, further k-points of its own for the field's response): 14 s on 16 vCPUs (AMD EPYC).", "phonopy, phonon spectrum and thermal properties from given force constants (20 atoms): 6 s on 4 vCPUs (Intel Xeon).", "phonopy, phonon density of states from given force constants (20 atoms): 2 s on 4 vCPUs (AMD EPYC).", "phonopy, phonon dispersion from given force constants (20 atoms): 2 s on 4 vCPUs (AMD EPYC).", "Together these used 7.2 vCPU-hours."]}}